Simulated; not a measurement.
{"formula": "V4W3Mo", "space_group": "Pmmm", "property": "Bader charges", "method": {"name": "r²SCAN, with Bader's analysis of the density", "program": "our DFT code", "known_error": "In our tests on over 100 crystals, our DFT code's and VASP's mean charges of an element differed by 0.01 e in the median, and by about 0.3 e at most, in perchlorates, where our DFT code's match a calculation with all the electrons."}, "notes": ["Sites are numbered by element in the order of the structure's list, and are given only where an element's atoms differ by 0.05 e or more.", "A Bader charge is not an oxidation state: in a salt it's usually smaller, and in an alloy it also counts how the atoms share the space.", "Our own script averages the atoms' charges, and gives any maximum of the density on a bond between two like atoms of a non-metal or metalloid to those atoms.", "Electrons between the atoms, as in an electride, count as an atom's unless the density has a maximum there.", "The values leave out spin–orbit coupling."], "values": {"mean_charges_e": {"V": 0.71, "W": -0.77, "Mo": -0.53}, "charges_of_unlike_sites_e": {"W1": -0.72, "W2": -0.8}, "mean_basin_volumes_Å3": {"V": 10.3, "W": 18.8, "Mo": 17.4}}, "structure": {"cell": {"a": 3.067, "b": 4.332, "c": 8.658}, "sites": [["V", "1a", 0, 0, 0], ["V", "1c", 0, 0, 0.5], ["V", "2r", 0, 0.5, 0.2513], ["W", "1f", 0.5, 0.5, 0], ["W", "2s", 0.5, 0, 0.2493], ["Mo", "1h", 0.5, 0.5, 0.5]], "relaxed_in": "r²SCAN", "starting_structure": "a calculated one from the Alexandria database"}, "ground_state": {"method": "r²SCAN", "program": "our DFT code", "energy_above_hull_meV_per_atom": 7, "magnetic_order": "none"}, "run_times": {"this_property": ["Our DFT code, r²SCAN single point with Bader charges (8 atoms, 704 k-points): 35 s on 4 vCPUs (AMD EPYC)."]}}